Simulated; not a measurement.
{"formula": "Ta3SeI3Br4", "space_group": "P3m1", "property": "band gap", "method": {"name": "HSE06, without phonons or spin–orbit coupling, but for the values that name the coupling", "program": "dft", "known_error": "We have no test on such crystals, and in our tests on other compounds of early transition metals HSE06 was usually wider than the measured gap, mostly an edge of absorption, by 0.4 to 1.0 eV."}, "notes": ["The change that spin–orbit coupling makes to the gap is from HSE06 made self-consistent with it."], "values": {"band_gap_eV": 1.5, "gap_type": "direct", "valence_top_at": "M", "conduction_bottom_at": "M", "least_direct_gap_eV": 1.5, "band_gap_with_spin_orbit_eV": 1.46, "gap_type_with_spin_orbit": "indirect, but nearly direct", "least_direct_gap_with_spin_orbit_eV": 1.47}, "structure": {"cell": {"a": 7.353, "c": 6.601}, "sites": [["Ta", "3d", 0.1307, 0.8693, 0], ["Se", "1a", 0, 0, 0.2862], ["I", "3d", 0.5024, 0.4976, 0.2384], ["Br", "1b", "1/3", "2/3", 0.7975], ["Br", "3d", 0.8335, 0.1665, 0.7453]], "relaxed_in": "r²SCAN+rVV10", "starting_structure": "a calculated one, made by putting other elements into a structure from the Materials Project or the Crystallography Open Database and relaxing it with the learned potential PET-OMat"}, "ground_state": {"method": "r²SCAN+rVV10", "program": "dft", "energy_above_hull_meV_per_atom": 17, "band_gap_eV": 0.93, "band_gap_with_spin_orbit_eV": 0.92, "magnetic_order": "none"}, "run_times": {"this_property": ["HSE06 single point with band energies, 2 runs (11 atoms): 30 s (18 k-points, bands at 3 k-points) and 2.0 min (4×4×4 k-mesh, bands at 5 k-points) on 16 vCPUs (Intel Xeon).", "HSE06+SOC single point with band energies (11 atoms, 18 k-points, bands at 3 k-points): 4.5 min on 16 vCPUs (Intel Xeon).", "Together these used 1.9 vCPU-hours."]}}